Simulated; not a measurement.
{"formula": "C4H10O2SSn", "space_group": "Pnma", "property": "relaxed structure and formation energy", "method": {"name": "r²SCAN+rVV10", "program": "dft", "known_error": "On molecular and organic crystals with hydrogen in our tests, none with a Hubbard U, it put 14 formation energies 0.1 eV per atom below their measured enthalpies, and made volumes 5% too small, on average. Its competing phases and elements may have used one too. Put on one zero, their energies agreed within 0.13 meV per atom in nine of ten, but about one magnetic run in fifty ended in another state."}, "notes": ["The values with spin–orbit coupling rest on a further run, with no atom moved. All the others leave it out.", "The hull is built from a list of measured and predicted phases of these elements, in the same method. Most of those were relaxed by a learned potential and then loosely by DFT, which in a few left the potential's cell as it was.", "The formation energy leaves out zero-point energy, which matters with so much hydrogen.", "An organic compound can lie far above the hull and still keep, since its bonds change only over high barriers.", "The groups are judged by their atoms' distances, and leave out bonds to metals.", "A label such as H1 counts that element's sites, in the structure's order.", "Our list of phases has no other structure of this formula, so none was compared.", "The gap in r²SCAN+rVV10 is typically 20 to 30% too narrow, by our tests."], "values": {"formation_energy_eV_per_atom": -0.4, "energy_above_hull_meV_per_atom": 127, "cohesive_energy_eV_per_atom": 4.09, "band_gap_eV": 4.37, "gap_is_direct": true, "least_direct_gap_eV": 4.37, "density_g_per_cm3": 2.06, "volume_Å3_per_atom": 10.76, "magnetic_order": "none", "formation_energy_with_spin_orbit_eV_per_atom": -0.399, "band_gap_with_spin_orbit_eV": 4.37, "least_direct_gap_with_spin_orbit_eV": 4.37, "covalent_groups_of_non_metals_per_formula_unit": {"C2H3O2": 1, "SH": 1, "CH3": 2}, "dimensions_of_bonding": 1, "is_polar": false, "nearest_neighbours_Å": {"H–C": 1.09, "C–O": 1.26, "H–S": 1.34, "Sn–C": 2.13}, "neighbours": {"Sn": "2 C at 2.13 Å, 2 O at 2.22 and 2.29 Å and 1 S at 2.45 Å [SnC₂O₂S trigonal bipyramid; 1 more O at 2.87 Å]", "H1, H3, H4, H5 and H6": "1 C at 1.09 Å", "H2": "1 S at 1.34 Å", "C1": "3 H at 1.09 Å and 1 C at 1.50 Å", "C2": "2 O at 1.26 and 1.27 Å (120° apart) and 1 C at 1.50 Å", "C3": "3 H at 1.09 Å and 1 Sn at 2.13 Å", "O1 and O2": "1 C at 1.26 to 1.27 Å and 1 Sn at 2.22 to 2.29 Å (C–O–Sn 111 to 133°)", "S": "1 H at 1.34 Å and 1 Sn at 2.45 Å"}, "lowest_mixture_of_other_formulas": [{"formula": "CH4", "space_group": "I-43m", "share_of_atoms": 0.556, "formation_energy_eV_per_atom": -0.258, "structure_is_from": "the Materials Project"}, {"formula": "H2O", "space_group": "R-3", "share_of_atoms": 0.167, "formation_energy_eV_per_atom": -1.067, "structure_is_from": "the Materials Project"}, {"formula": "C", "share_of_atoms": 0.111}, {"formula": "SnO2", "space_group": "P4_2/mnm", "share_of_atoms": 0.083, "formation_energy_eV_per_atom": -1.953, "structure_is_from": "the Materials Project"}, {"formula": "SnS2", "space_group": "P-3m1", "share_of_atoms": 0.083, "formation_energy_eV_per_atom": -0.521, "structure_is_from": "the Materials Project"}], "energy_above_that_mixture_meV_per_atom": 127}, "measured": ["Measured at an unlisted temperature: a = 9.310 Å, b = 7.671 Å and c = 11.045 Å (Chaturvedi et al., Dalton Transactions, 2009; COD 7002342). The relaxed volume is 1.7% smaller. In the measured cell, the relaxed fractional coordinates put every atom but H within 0.19 Å of its measured place, and every H within 0.56 Å. A measured place of H is often rough, above all where it was found with X-rays, which hardly see H and put it too near the atom that it is bonded to. One Sn atom's nearest S in the measured crystal lies at 2.37 Å, and in the relaxed one those two lie 2.44 Å apart. Either the calculation or the measurement may be at fault, since published coordinates are often much less sure than the cell.", "Measured: volume 10.96 Å³/atom (293 K, diffraction)."], "structure": {"cell": {"a": 9.514, "b": 7.633, "c": 10.673}, "sites": [["Sn", "4c", 0.0906, 0.25, 0.1854], ["H", "4c", 0.2214, 0.25, 0.6091], ["H", "4c", 0.1759, 0.25, 0.9286], ["H", "8d", -0.0141, 0.0836, 0.8353], ["H", "8d", 0.0486, 0.0015, 0.6886], ["H", "8d", 0.1222, 0.1342, 0.4944], ["H", "8d", 0.1312, 0.5645, 0.2944], ["C", "4c", 0.1865, 0.25, 0.5121], ["C", "4c", 0.3087, 0.25, 0.4239], ["C", "8d", 0.0406, 0.5071, 0.2476], ["O", "4c", 0.2892, 0.25, 0.3068], ["O", "4c", 0.4328, 0.25, 0.4681], ["S", "4c", 0.2707, 0.25, 0.022]], "relaxed_in": "r²SCAN+rVV10", "before_relaxation": {"source": "a measured one from the Crystallography Open Database", "space_group": "Pnma", "cell": {"a": 9.31, "b": 7.671, "c": 11.045}, "sites": [["Sn", "4c", 0.0731, 0.25, 0.1766], ["H", "4c", 0.208, 0.25, 0.593], ["H", "4c", 0.235, 0.25, 0.922], ["H", "8d", 0.0057, 0.0726, 0.8294], ["H", "8d", 0.0215, 0.0073, 0.6956], ["H", "8d", 0.1, 0.146, 0.502], ["H", "8d", 0.13, 0.5599, 0.2542], ["C", "4c", 0.1686, 0.25, 0.5079], ["C", "4c", 0.2925, 0.25, 0.4233], ["C", "8d", 0.0394, 0.5073, 0.2343], ["O", "4c", 0.275, 0.25, 0.3105], ["O", "4c", 0.4183, 0.25, 0.4685], ["S", "4c", 0.2537, 0.25, 0.0251]]}}, "notes_on_the_results": {"notes": ["DFT reaches this structure both by itself and after a learned potential has taken the relaxation's first steps. No distortion of lower symmetry was looked for, except any that an order of spins or orbitals brings, so the crystal may be unstable against one.", "The strongest bonds, judged by their lengths, form chains, and the shortest contact between those is H–H at 2.41 Å. Between atoms other than H it is C–O at 3.52 Å.", "The formation energy is relative to grey Sn, H₂ molecules, graphite, O₂ molecules and orthorhombic S₈.", "The relaxed crystal is itself among the listed phases, and the Materials Project or the COD lists a sample in its space group.", "No moments survive from a start with parallel spins.", "The band gap is direct, at Γ."]}, "run_times": {"relaxation_and_ground_state": ["The learned potential PET-MAD, first guess at the structure, which DFT may not use (72 atoms): 23 s on 4 vCPUs (Intel Xeon).", "r²SCAN+rVV10 single point, 3 runs (72 atoms): from 8 s (12 k-points) to 32 s (3×3×3 k-mesh, spin-polarised) on 16 vCPUs (AMD EPYC), summing to 64 s.", "r²SCAN+rVV10 relaxation, 4 runs (72 atoms): from 18 s (12 k-points, 6 steps) to 50 s (12 k-points, 10 steps) on 16 vCPUs (AMD EPYC), summing to 2.6 min.", "r²SCAN+rVV10 single point with band energies, 2 runs (72 atoms, 3×3×3 k-mesh): 13 s (bands at 4 k-points) and 31 s (bands at 47 k-points) on 16 vCPUs (AMD EPYC).", "r²SCAN+rVV10+SOC single point with band energies, 2 runs (72 atoms, 12 k-points, bands at 12 k-points): 35 to 47 s each on 16 vCPUs (AMD EPYC).", "Together these used 93 vCPU-minutes."]}}